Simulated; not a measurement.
{"formula": "Th2O(PO4)2", "space_group": "Cmce", "property": "Seebeck coefficient against doping and temperature", "of": {"carriers": "holes"}, "method": {"name": "Boltzmann equation at a constant relaxation time, on HSE06's bands with spin–orbit coupling, as our own script fitted them to its levels and r²SCAN's", "program": "The DFT code and BoltzTraP2 26.3.1", "known_error": "In our only tests with gaps over 1 eV in r²SCAN, on three oxides and TiCoSb, whose gaps reach 2.2 eV, it fell short of all 14 measured coefficients, typically by a third."}, "notes": ["BoltzTraP2 interpolated the bands from 60 k-points that symmetry leaves distinct, and misses further points near the edges by about 3 meV.", "Each mass is that of one parabolic band with as many holes and the same conductivity or Seebeck coefficient.", "The values without an axis are for grains of all orientations side by side.", "While one sign of carrier conducts, the coefficient depends on how the relaxation time changes with energy, and not on its length. The second set of values has scattering in proportion to the density of states, which in doped crystals missed measurements by more, nearly always falling short, and sometimes had the wrong sign.", "Doping only moves the Fermi level in the static crystal's bands, which is crude at 10²¹ per cm³. Phonon drag and polarons are left out, and whether the crystal can be so doped or so heated isn't calculated.", "The remaining notes are on the crystal's structure and ground state.", "The gap in r²SCAN is typically 20 to 30% too narrow, by our tests."], "caution": "Some of these results are doubtful; see the notes after them.", "values": {"net_doping_per_cm3": [1e+18, 1e+19, 1e+20, 1e+21], "seebeck_coefficient_microvolt_per_K": {"300 K": [622, 425, 235, 88], "600 K": [728, 530, 334, 154], "900 K": [781, 583, 385, 194]}, "seebeck_coefficient_with_scattering_by_density_of_states_microvolt_per_K": {"300 K": [542, 345, 156, 17], "600 K": [651, 453, 257, 82], "900 K": [715, 517, 320, 134]}, "seebeck_coefficient_by_axis_microvolt_per_K": {"a": {"300 K": [598, 401, 214, 94], "600 K": [741, 543, 349, 185], "900 K": [820, 622, 426, 242]}, "b": {"300 K": [640, 443, 252, 90], "600 K": [724, 526, 329, 137], "900 K": [765, 567, 368, 172]}, "c": {"300 K": [605, 407, 215, 81], "600 K": [730, 532, 338, 170], "900 K": [789, 591, 394, 205]}}, "conductivity_over_relaxation_time_1e18_per_ohm_m_s": {"300 K": [0.0084, 0.083, 0.78, 5.0], "600 K": [0.0049, 0.048, 0.47, 3.7], "900 K": [0.0033, 0.033, 0.33, 2.8]}, "conductivity_over_relaxation_time_by_axis_1e18_per_ohm_m_s": {"a": {"300 K": [0.0036, 0.036, 0.32, 1.8], "600 K": [0.002, 0.019, 0.19, 1.5], "900 K": [0.0015, 0.015, 0.15, 1.4]}, "b": {"300 K": [0.013, 0.13, 1.3, 9.5], "600 K": [0.0081, 0.08, 0.79, 6.3], "900 K": [0.0052, 0.052, 0.51, 4.3]}, "c": {"300 K": [0.0085, 0.084, 0.78, 3.8], "600 K": [0.0045, 0.045, 0.44, 3.4], "900 K": [0.0032, 0.032, 0.31, 2.8]}}, "fermi_level_below_the_valence_band_top_eV": {"300 K": [-0.12, -0.06, 0.0, 0.09], "600 K": [-0.32, -0.21, -0.08, 0.05], "900 K": [-0.55, -0.37, -0.19, 0.0]}, "conductivity_mass_in_electron_masses": {"300 K": [3.4, 3.4, 3.6, 5.6], "600 K": [5.8, 5.8, 6.0, 7.5], "900 K": [8.5, 8.5, 8.7, 10]}, "seebeck_mass_in_electron_masses": {"300 K": [2.7, 2.7, 2.8, 3.1], "600 K": [3.1, 3.1, 3.1, 3.2], "900 K": [3.1, 3.1, 3.1, 3.0]}, "highest_power_factor_over_relaxation_time_1e10_W_per_m_K2_s": {"300 K": 5.0, "600 K": 9.0, "900 K": 11}, "doping_at_that_power_factor_per_cm3": {"300 K": 3e+20, "600 K": 7e+20, "900 K": 1e+21}, "seebeck_coefficient_at_that_power_factor_microvolt_per_K": {"300 K": 160, "600 K": 176, "900 K": 194}, "gap_of_these_bands_eV": 6.84}, "structure": {"cell": {"a": 7.219, "b": 9.266, "c": 12.915}, "sites": [["Th", "8f", 0, 0.2072, 0.0725], ["P", "8f", 0, 0.1104, 0.3595], ["O", "4a", 0, 0, 0], ["O", "8f", 0, 0.0519, 0.6236], ["O", "8f", 0, 0.1462, 0.2448], ["O", "16g", 0.167, 0.1822, 0.416]], "relaxed_in": "r²SCAN", "starting_structure": "a calculated one from the Materials Project"}, "ground_state": {"method": "r²SCAN", "program": "dft", "energy_above_hull_meV_per_atom": 9, "magnetic_order": "none"}, "notes_on_the_results": {"notes": ["The bands are r²SCAN's, corrected by a fit to HSE06's own levels at 61 k-points. Near the edges the fit misses a point that is left out of it by about 18 meV, on average.", "The bands have a gap of 6.84 eV, against a gap of 5.66 eV in r²SCAN with spin–orbit coupling. HSE06 places f bands only roughly, so these results would be unreliable if the narrow f bands of Th lay near a band edge, which this calculation doesn't tell.", "Within 0.3 eV of their top, the valence bands have maxima at Γ (one valley) and at the zone-boundary point k = (0, 0, 0.5) (one valley, shared by 2 bands, 0.21 eV lower). Here k is in the reciprocal axes of the conventional cell. Near the conduction band's bottom the fit misses one of HSE06's own levels by 44 meV. Valleys with a barrier of under 15 meV between them count as one.", "The highest power factor is sought among the dopings of 10¹⁷ to 10²¹ per cm³ that give the coefficient the carriers' own sign, and leave the Fermi level within 0.5 eV of the gap. At 900 K it is still rising at one of those limits."]}, "run_times": {"this_property": ["r²SCAN+SOC single point with band energies, 5 runs (26 atoms, 24 k-points): from 12 s (bands at 4 k-points) to 84 s (bands at 47 k-points) on 16 vCPUs, summing to 3.9 min.", "Gaussian-process model of a hybrid's correction to the bands, 5 runs: 1 to 4 s each on 4 vCPUs (Intel Xeon), summing to 11 s.", "HSE06+SOC single point with band energies, 9 runs (26 atoms, 16 k-points, bands at 6 k-points, light settings): 2.1 to 4.1 min each on 32 vCPUs (Intel Xeon), summing to 31 min.", "BoltzTraP2, band interpolation and Boltzmann transport (26 atoms, 32 bands, 60 irreducible k-points): 7 s on 4 vCPUs (Intel Xeon).", "BoltzTraP2, band interpolation and search for valleys (26 atoms, 32 bands, 60 irreducible k-points): 2 s on 4 vCPUs (Intel Xeon).", "Together these used 18 vCPU-hours."]}}